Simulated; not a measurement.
{"formula": "Ta2FeRh9", "space_group": "P4/mmm", "property": "relaxed structure and formation energy", "method": {"name": "r²SCAN", "program": "dft", "known_error": "On magnetic metals in our tests, it missed measured formation enthalpies by 0.08 eV per atom and volumes by 2% on average. Its competing phases and elements may have used any of our builds. Put on one zero, their energies agreed within 0.13 meV per atom in nine of ten, but about one magnetic run in fifty ended in another state."}, "notes": ["A learned potential took the relaxation's first steps, and DFT finished it. No distortion of lower symmetry was looked for, except any that an order of spins or orbitals brings, so the crystal may be unstable against one.", "The values with spin–orbit coupling rest on a further run, with no atom moved and the spins started along c. All the others leave it out.", "The hull is built from a list of measured and predicted phases of these elements, in the same method. Most of those were relaxed by a learned potential and then loosely by DFT, which in a few left the potential's cell as it was.", "In our tests the cohesive energies of 22 transition metals missed by 0.4 eV per atom on average, and a compound carries its elements' errors in proportion.", "The states at the Fermi level are averaged over about 0.1 eV.", "A label such as Rh1 counts that element's sites, in the structure's order.", "The formation energy is relative to bcc Ta, ferromagnetic bcc Fe and fcc Rh.", "Our list of phases has no other structure of this formula, so none was compared.", "r²SCAN puts the magnetic metals Cr, Fe and Co too low in energy beside many of their compounds, so one that has been made can seem unstable, most of all where that element is among its competing phases. In our tests, the formation energies of CoSb, Co₂P, Zr₂Co, HfCo₂, FeGe, FeSi and Cr₃Si lay about 0.1 to 0.2 eV per atom above measured ones, but those of Pt's alloys with Cr or Fe (CrPt₃, FePt, FePt₃ and Fe₃Pt) lay about as far below.", "r²SCAN can give a metal moments that are too large, or that the real one lacks, and can choose the wrong order."], "caution": "Some of these results are doubtful; see the notes after them.", "structure": {"cell": {"a": 3.844, "c": 11.478}, "sites": [["Ta", "2g", 0, 0, 0.3292], ["Fe", "1a", 0, 0, 0], ["Rh", "1c", 0.5, 0.5, 0], ["Rh", "2e", 0, 0.5, 0.5], ["Rh", "2h", 0.5, 0.5, 0.3324], ["Rh", "4i", 0, 0.5, 0.1637]], "relaxed_in": "r²SCAN", "before_relaxation": {"source": "a calculated one from the Alexandria database", "space_group": "P4/mmm", "cell": {"a": 3.876, "c": 11.583}, "sites": [["Ta", "2g", 0, 0, 0.3295], ["Fe", "1a", 0, 0, 0], ["Rh", "1c", 0.5, 0.5, 0], ["Rh", "2e", 0, 0.5, 0.5], ["Rh", "2h", 0.5, 0.5, 0.332], ["Rh", "4i", 0, 0.5, 0.1632]]}}, "values": {"formation_energy_eV_per_atom": -0.462, "energy_above_hull_meV_per_atom": 11, "cohesive_energy_eV_per_atom": 6.26, "band_gap_eV": 0.0, "states_at_fermi_level_per_eV_per_atom": 0.61, "unenhanced_sommerfeld_coefficient_mJ_per_K2_per_mol_of_atoms": 1.43, "density_g_per_cm3": 13.16, "volume_Å3_per_atom": 14.14, "magnetic_order": "ferromagnetic", "kind_of_order_is_decided_in_this_method": false, "net_moment_μB_per_formula_unit": 3.96, "formation_energy_with_spin_orbit_eV_per_atom": -0.461, "band_gap_with_spin_orbit_eV": 0.0, "states_at_fermi_level_with_spin_orbit_per_eV_per_atom": 0.61, "dimensions_of_bonding": 3, "is_polar": false, "nearest_neighbours_Å": {"Fe–Rh": 2.69, "Rh–Rh": 2.69, "Ta–Rh": 2.7}, "neighbours": {"Ta": "12 Rh (4 at 2.70, 4 at 2.72 and 4 at 2.75 Å) [cuboctahedron]", "Fe": "12 Rh (8 at 2.69 and 4 at 2.72 Å) [cuboctahedron]", "Rh1": "8 Rh at 2.69 Å and 4 Fe at 2.72 Å [cuboctahedron]", "Rh2": "8 Rh at 2.72 Å and 4 Ta at 2.75 Å [cuboctahedron]", "Rh3": "4 Ta at 2.72 Å and 8 Rh (4 at 2.72 and 4 at 2.73 Å) [cuboctahedron]", "Rh4": "2 Fe at 2.69 Å, 8 Rh (2 at 2.69, 4 at 2.72 and 2 at 2.73 Å) and 2 Ta at 2.70 Å [cuboctahedron]"}, "shortest_distances_of_other_pairs_Å": {"Ta–Fe": 3.78, "Ta–Ta": 3.84, "Fe–Fe": 3.84}, "lowest_mixture_of_other_formulas": [{"formula": "TaRh3", "space_group": "Pm-3m", "share_of_atoms": 0.667, "formation_energy_eV_per_atom": -0.649, "structure_is_from": "the Materials Project"}, {"formula": "FeRh7", "space_group": "Fm-3m", "share_of_atoms": 0.222, "formation_energy_eV_per_atom": -0.065, "structure_is_from": "Alexandria"}, {"formula": "FeRh", "space_group": "Pm-3m", "share_of_atoms": 0.111, "formation_energy_eV_per_atom": -0.235, "structure_is_from": "the Materials Project"}], "energy_above_that_mixture_meV_per_atom": 11}, "notes_on_the_results": {"notes": ["The magnetic order is undecided, since the lowest states are too close to rank with confidence."]}, "run_times": {"relaxation_and_ground_state": ["The learned potential PET-OMat, first guess at the structure, which DFT may not use (12 atoms): 10 s on 4 vCPUs (AMD EPYC).", "r²SCAN single point, 6 runs (12 atoms): from 11 s (243 k-points, light settings) to 19 s (256 k-points, spin-polarised, light settings) on 4 vCPUs (AMD EPYC), summing to 94 s.", "r²SCAN single point, 9 runs (spin-polarised): from 11 s (24 atoms, 98 k-points, light settings) to 52 s (48 atoms, 64 k-points, light settings) on 16 vCPUs (AMD EPYC), summing to 3.4 min.", "r²SCAN relaxation, 2 runs (12 atoms, spin-polarised): 20 s (256 k-points, 6 steps) and 21 s (486 k-points, 4 steps) on 16 vCPUs (AMD EPYC).", "r²SCAN single point with band energies (12 atoms, 648 k-points, bands at 126 k-points, spin-polarised): 27 s on 16 vCPUs (AMD EPYC).", "r²SCAN single point with density of states (12 atoms, 128 k-points, 1,024-point k-mesh for the density of states, spin-polarised): 19 s on 16 vCPUs (AMD EPYC).", "r²SCAN+SOC single point with density of states (12 atoms, 128 k-points, 1,024-point k-mesh for the density of states): 40 s on 16 vCPUs (AMD EPYC).", "Together these used 95 vCPU-minutes."]}}